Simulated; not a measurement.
{"formula": "MgNb3O8", "space_group": "Cm", "property": "a calculation that gave no result", "of": {"calculation": "a fit to the energies of spin orders", "settings": {"transition": "Néel"}}, "method": {"name": "a fit to the energies of spin orders, for the crystal as relaxed in r²SCAN", "program": "The DFT code for the ground state"}, "notes": ["The remaining notes are on the crystal's structure and ground state.", "r²SCAN can choose the wrong magnetic order, or give one to a crystal that really has none."], "caution": "The crystal's structure or ground state is in some doubt; see the notes after the results.", "structure": {"cell": {"a": 12.598, "b": 3.922, "c": 6.759, "beta": 106.79}, "sites": [["Mg", "2a", 0, 0, 0], ["Nb", "2a", 0.0941, 0, 0.5756], ["Nb", "2a", 0.301, 0, 0.0161], ["Nb", "2a", 0.3999, 0, 0.6035], ["O", "2a", 0.061, 0, 0.3036], ["O", "2a", 0.1474, 0, 0.9294], ["O", "2a", 0.2541, 0, 0.6559], ["O", "2a", 0.3394, 0, 0.3124], ["O", "2a", 0.4478, 0, 0.9309], ["O", "2a", 0.5684, 0, 0.6151], ["O", "2a", 0.8271, 0, 0.0106], ["O", "2a", 0.9385, 0, 0.6456]], "relaxed_in": "r²SCAN", "starting_structure": "a calculated one from the Alexandria database"}, "ground_state": {"method": "r²SCAN", "program": "dft", "energy_above_hull_meV_per_atom": 56, "magnetic_order": "antiferromagnetic"}, "notes_on_the_results": {"notes": ["The calculation in r²SCAN gave no ordering temperature. The couplings were to be fitted to the energies of collinear orders. 10 runs were made, in cells of up to 24 atoms, of which 1 is left out, for moments that changed their sizes or directions. The k-meshes have 60 to 81 points. That leaves too few to fix the couplings, so there are no values. Spins that turn over or change size with their order don't follow a Heisenberg model.", "The remaining notes are on the crystal's structure and ground state.", "In r²SCAN, a gap as narrow as this crystal's is often half the real one, or less."]}, "run_times": {"this_calculation": ["r²SCAN single point, 12 runs (24 atoms, spin-polarised): from 15 s (60 k-points) to 41 s (80 k-points) on 16 vCPUs (AMD EPYC), summing to 4.2 min."]}}